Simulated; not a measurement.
{"formula": "C6H12O2", "space_group": "P-1", "property": "point defect", "of": {"defect": "N on O's site", "site": ["O", "2i", 0.3467, 0.6984, 0.2997]}, "method": {"name": "r²SCAN+rVV10 supercell at one k-point, searched from several starting structures in PBEsol, corrected for its size, and set against HSE06's band edges", "program": "VASP 6.6.1, with our DFT code for the band edges and the permittivity, and pydefect 0.10.1 for the correction", "known_error": "Twenty-four acceptors' levels were 0.26 eV from measured ones on average, and mostly too deep; formation energies were 0.5 eV off for Schottky and Frenkel pairs, nearly all in halides, and a like calculation of neutral oxygen vacancies was 0.8 eV off."}, "notes": ["Only the nearest neighbours are listed, so longer bonds may be left out.", "The remaining notes are on the crystal's structure and ground state.", "In a crystal of molecules, the gap in r²SCAN+rVV10 was typically 35 to 45% narrower than by G₀W₀ in our tests."], "caution": "Some of these results are doubtful; see the notes after them.", "values": {"stable_charges": null, "transition_levels": null, "formation_energy_with_fermi_level_at_valence_band_top_eV": null, "formation_energy_with_fermi_level_in_mid_gap_eV": null}, "structure": {"cell": {"a": 4.697, "b": 7.407, "c": 9.674, "alpha": 100.47, "beta": 95.2, "gamma": 98.62}, "sites": [["C", "2i", 0.0385, 0.3184, 0.1473], ["C", "2i", 0.0726, 0.5388, 0.7459], ["C", "2i", 0.1604, 0.5754, 0.3672], ["C", "2i", 0.2009, 0.7831, 0.9696], ["C", "2i", 0.2587, 0.064, 0.6949], ["C", "2i", 0.4275, 0.1916, 0.617], ["H", "2i", 0.0715, 0.6615, 0.451], ["H", "2i", 0.1267, 0.8893, 0.0451], ["H", "2i", 0.0375, 0.0189, 0.6427], ["H", "2i", 0.1287, 0.2196, 0.2031], ["H", "2i", 0.1777, 0.4454, 0.8015], ["H", "2i", 0.2404, 0.61, 0.6933], ["H", "2i", 0.2183, 0.3886, 0.1014], ["H", "2i", 0.2626, 0.1288, 0.8057], ["H", "2i", 0.2816, 0.686, 0.0297], ["H", "2i", 0.2912, 0.487, 0.4146], ["H", "2i", 0.3842, 0.8516, 0.9255], ["H", "2i", 0.3632, 0.9411, 0.6905], ["O", "2i", 0.3467, 0.6984, 0.2997], ["O", "2i", 0.3732, 0.1954, 0.4923]], "relaxed_in": "r²SCAN+rVV10", "starting_structure": "a measured one from the Crystallography Open Database"}, "ground_state": {"method": "r²SCAN+rVV10", "program": "our DFT code", "energy_above_hull_meV_per_atom": 97, "magnetic_order": "none"}, "notes_on_the_results": {"notes": ["Charges from +1 to −1 were calculated, in a supercell of 120 atoms whose images lie 9.3 Å apart. There, at one mean-value k-point, away from Γ, VASP relaxed nine defect structures with PBEsol, and then, with r²SCAN+rVV10, the best at each charge that the defect held. A relaxation stops, often at its first step in the second functional, once it is predicted to gain under 4 meV more in the first or 8 meV in the second, and that gain is counted. One that runs out of steps may have up to 50 meV left. The size correction (after Kumagai and Oba) uses a static permittivity of 2.5 to 2.9 by axis. Of two sites it is on the one that is lowest at a charge of −1, by 1.39 eV in PBEsol. Its other charges were started only there, and on another site its levels may differ.", "The band edges are HSE06's, by our DFT code, 7.1 eV apart. Aligned by the mean electrostatic potential, HSE06's valence-band top lies 0.86 eV below r²SCAN+rVV10's, and its conduction-band bottom 0.53 eV above r²SCAN+rVV10's, whose gap is 5.73 eV with the supercell's settings. Unless it is said below, a deep level stays put while those edges move, so its depth changes by that edge's shift.", "The defect's levels aren't settled, since at a charge of +1 a run didn't finish or didn't settle.", "The study goes on without counting those runs of the defect, so none of the numbers below is settled. That leaves no calculated state at a charge of +1, though one there may be stable. It may lie far lower, so any formation energy below may be far too high, and any charge beyond those that were calculated is a guess. As the Fermi level rises through the gap, the defect's charge goes from 0 to −1. (0/−1) lies 3.70 eV above the valence-band top and 3.42 eV below the conduction-band bottom. A missing state could only deepen the acceptor level.", "At a charge of −1, it has 2 C at 1.31 to 1.46 Å, where O had 2 C at 1.34 to 1.45 Å. At a charge of 0, with one unpaired electron and 63% of the atoms' spin on one N, it has 2 C at 1.36 to 1.43 Å, where O had 2 C at 1.34 to 1.45 Å, and lies 0.4 Å off the site.", "Formation energy, not settled: 2.19 eV with the Fermi level in mid-gap (2.19 eV at the valence-band top and −1.22 eV at the conduction-band bottom), with chemical potentials, counted from the elements at 0 K, of −1.03 eV for N and −2.56 eV for O, in equilibrium with elemental C, N₂ gas at 1000 K and 1 bar, solid CH₄ from the Materials Project and solid H₂O from the Materials Project. By these energies the crystal can't form from H₂ and O₂ at 1000 K and 1 bar (−0.71 eV for H and −1.10 eV for O), so, of the growths that its competing phases allow, the one that needs the least of those gases is taken, whether or not it is the best. Where the energy is below zero, the defect would form until it had moved the Fermi level. These energies put the crystal 97 meV per atom above its competing phases of other formulas, so it is taken as level with them, which narrows the chemical potentials' range or fixes them.", "At a charge of −1 the defect can capture a hole from the valence-band top, which frees 3.70 eV. Its luminescence isn't settled, since its levels aren't, so these numbers are only for information. The atoms then move, by 2.7 amu^½ Å in mass-weighted distance, and give 0.52 eV to phonons, so the emission peaks at 3.19 eV. Of that relaxation, 0.10 eV is the correction for the cell's size, mostly for the ions' polarisation beyond it. The motion and its forces are only those within the cell. By the forces that set off that motion, the phonons' mean energy is 122 meV, and so the Huang–Rhys factor is 4.3. That makes the band 0.59 eV wide at half its height in the cold, and 0.60 eV at 300 K. The two states' parabolas cross 4.9 eV up, which is the classical barrier to capture without light. Any error in HSE06's gap passes into these energies.", "At a charge of +1 at least one starting structure didn't settle, or rearranged the whole cell, and is left out.", "The remaining notes are on the crystal's structure and ground state.", "Its volume ends 8% smaller than in the measured structure from which it began. The calculation leaves out thermal and zero-point expansion.", "Another structure of this formula, a measured one (COD 4502413) in space group P2_1/c, made of separate C₆H₁₂O₂ molecules whose atoms are bonded differently, lies 6 meV per atom below the crystal."]}, "run_times": {"this_property": ["Our DFT code, r²SCAN single point, 2 runs (40 atoms): 5 s (30 k-points) and 6 s (140 k-points) on 16 vCPUs (AMD EPYC).", "Our DFT code, r²SCAN single point with band energies, 3 runs (40 atoms): from 8 s (30 k-points, bands at 138 k-points) to 11 s (72 k-points, bands at 4 k-points) on 16 vCPUs, summing to 27 s.", "Our DFT code, HSE06 single point with band energies (40 atoms, 20 k-points, bands at 4 k-points): 3.4 min on 16 vCPUs (Intel Xeon).", "Our DFT code, r²SCAN DFPT Γ-point phonons, permittivity and Born charges with their ground state (40 atoms, 30 k-points, further k-points of its own for the field's response): 73 s on 16 vCPUs (Intel Xeon).", "pydefect, finite-size charge corrections, 9 runs: 2 s each on 4 vCPUs (Intel Xeon), summing to 18 s.", "Its runs, timed or not, include those on the perfect crystal, and any on an element, but not those behind its hull of competing phases."]}}